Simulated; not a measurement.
{"formula": "BaAlSn3", "space_group": "I4mm", "property": "optical response and colour of a metal", "method": {"name": "r²SCAN", "program": "dft", "known_error": "In our tests on 21 metals, its reflectance near 633 nm missed the measured one by 4 percentage points in the median, but by 19 to 28 in copper, TiN and AuAl₂, and in an earlier test by 38 in VN."}, "notes": ["The spectrum is that of independent particles, without local fields or spin–orbit coupling. The free electrons' damping isn't calculated, but taken as 0.1 eV. The transitions between bands are smeared by 0.1 eV, and their lifetimes, which would smooth peaks and dips, are left out.", "A reflectance is a flat surface's at normal incidence, and the colour is that of its mirror reflection in daylight. They and ε are means over polarisations. The film is free-standing and has that mean ε, and the sunlight is AM1.5G. The sphere is far smaller than the wavelength, and a value for a range is a mean over photon energy.", "The lowest plasmon is taken as the first energy at which ε₁ rises through zero with an ε₂ under 2, or under 5 if that zero is sharp. The strongest peak of energy loss can lie far higher. Over 8 eV ε₁ often grazes zero, so the plasmon can be many eV wide, and another zero could have counted. Its energy hasn't been tested against measurement.", "The remaining notes are on the crystal's structure and ground state.", "r²SCAN puts grey tin, the reference for Sn, about 0.1 eV per atom too far below white tin, the metal (against the real difference in Mehl et al., arXiv:2010.07168). So a metal's formation energy can be about 0.1 eV too high for each Sn atom, as our fit to measured intermetallics also finds, with a wide scatter. That changes its energy above the hull only where elemental Sn is a competing phase."], "values": {"unscreened_plasma_energy_of_free_electrons_eV": 5.53, "least_unscreened_plasma_energy_over_polarisations_eV": 1.56, "polarisation_of_plasmon_and_onset": "across c", "lowest_plasmon_eV": 11.74, "interband_onset_eV": null, "reflectance_percent": {"450 nm": 63, "550 nm": 58, "633 nm": 57, "650 nm": 58}, "permittivity_at_633_nm": {"ε1": 2.2, "ε2": 22}, "interband_ε2": {"0.5 eV": 39, "0.75 eV": 11, "1 eV": 9.4, "1.25 eV": 13, "1.5 eV": 20, "2 eV": 22, "3 eV": 18, "5 eV": 5.2}, "colour_CIELAB": {"L*": 81, "a*": 0, "b*": -4, "C*": 4}, "sunlight_absorbed_by_an_opaque_piece_percent": 38, "daylight_through_a_10_nm_film_percent": 19, "width_of_hyperbolic_range_eV": 0.62, "absorption_of_a_small_sphere_in_water_um2_per_um3": {"400 to 700 nm": 11, "700 to 1350 nm": 4.4}, "mean_interband_ε2_from_800_to_2500_nm": 15}, "structure": {"cell": {"a": 5.334, "c": 10.448}, "sites": [["Ba", "2a", 0, 0, 0], ["Al", "2a", 0, 0, 0.3536], ["Sn", "2a", 0, 0, 0.6182], ["Sn", "4b", 0, 0.5, 0.2512]], "relaxed_in": "r²SCAN", "starting_structure": "a calculated one from the Alexandria database"}, "ground_state": {"method": "r²SCAN", "program": "dft", "energy_above_hull_meV_per_atom": 58, "magnetic_order": "none"}, "notes_on_the_results": {"notes": ["The free electrons' plasma energy is 5.53 eV (6.7 across c and 1.6 along c). The plasmon is given for light polarised across c, where the crystal conducts best. With the transitions between bands, the lowest plasmon lies at 11.74 eV, where that polarisation's ε₁ rises through zero and ε₂, with the free electrons' part, is 0.30.", "Up to 8 eV, the mean ε₂ of the transitions between bands has a local peak of 26 at 1.7 eV. For light polarised across c, the ε₂ of the transitions between bands is already over 1 at 0.3 eV, the lowest energy that is looked at, so no onset is given. A clear window, in which it stays under 1 just above the plasmon, is looked for only where the plasmon lies under 5 eV.", "At 633 nm, by axis, ε is −6.1 + 22i across c and 19 + 21i along c. Depending on the polarisation, it reflects 61% across c and 50% along c, a contrast of 11 points.", "The absorption of a small sphere of it in water has no strong, clear peak between 0.5 and 5 eV, but rises to 95 μm² per μm³ by 5 eV. The sphere's plasmon needs ε₁ near −3.5 and a small ε₂.", "From 0.52 eV to 1.14 eV the crystal is hyperbolic: ε₁ is negative for one polarisation and positive for another, and in both larger in size than ε₂. The loss matters least at 0.76 eV, where ε is −73 + 24i across c and 18 + 5.7i along c. Its lower end is set by the positive ε₁, and just beyond it ε is 11 + 11i along c. Its upper end is set by the negative ε₁, and just beyond it ε is −16 + 16i across c.", "The remaining notes are on the crystal's structure and ground state.", "The crystal's relaxation began in space group Fmm2 with 5 atoms in the primitive cell, and ended within 0.03 Å of the higher symmetry of space group I4mm."]}, "run_times": {"this_property": ["r²SCAN single point with independent-particle optics (5 atoms, 432 k-points, 75 bands, k·p interpolation between the k-points): 1.8 min on 4 vCPUs (Intel Xeon)."]}}